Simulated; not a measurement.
{"formula": "ZrTi2Ni2Pd2As4", "space_group": "Pm", "property": "electric field gradients and quadrupole couplings", "method": {"name": "r²SCAN", "program": "our DFT code", "known_error": "In our tests on 74 crystals, 83 quadrupole couplings of various elements lay typically 10% from the measured ones, and within 25% four times in five, though small ones can be far off."}, "notes": ["The gradients are for atoms at rest. Vzz is the tensor's principal value of largest size. A coupling is the size of eQVzz/h, for the isotope's tabulated quadrupole moment Q (Stone, IAEA, INDC(NDS)-0833, 2021). A site's number counts its element's sites in the structure's order."], "caution": "Some of these results are doubtful; see the notes after them.", "structure": {"cell": {"a": 6.373, "b": 3.807, "c": 7.311, "beta": 90.73}, "sites": [["Zr", "1a", 0, 0, 0], ["Ti", "1b", 0.0741, 0.5, 0.6115], ["Ti", "1b", 0.5619, 0.5, 0.4904], ["Ni", "1a", 0.9181, 0, 0.3658], ["Ni", "1b", 0.1602, 0.5, 0.2568], ["Pd", "1a", 0.3809, 0, 0.7406], ["Pd", "1b", 0.6798, 0.5, 0.8756], ["As", "1a", 0.2942, 0, 0.4028], ["As", "1a", 0.792, 0, 0.6622], ["As", "1b", 0.2879, 0.5, 0.946], ["As", "1b", 0.7752, 0.5, 0.208]], "relaxed_in": "r²SCAN", "starting_structure": "a calculated one from the Open Quantum Materials Database"}, "values": {"sites": {"Zr": {"Vzz_1e21_V_per_m2": 4.8, "asymmetry": 0.64, "isotope": "91Zr", "quadrupole_coupling_size_MHz": 20.4, "highest_NQR_line_MHz": 5.73}, "Ti1": {"Vzz_1e21_V_per_m2": -1.63, "asymmetry": 0.25, "isotope": "49Ti", "quadrupole_coupling_size_MHz": 9.72, "highest_NQR_line_MHz": 2.07}, "Ti2": {"Vzz_1e21_V_per_m2": -2.57, "asymmetry": 0.35, "isotope": "49Ti", "quadrupole_coupling_size_MHz": 15.4, "highest_NQR_line_MHz": 3.25}, "Ni1": {"Vzz_1e21_V_per_m2": 2.59, "asymmetry": 0.16, "isotope": "61Ni", "quadrupole_coupling_size_MHz": 10.2, "highest_NQR_line_MHz": 5.1}, "Ni2": {"Vzz_1e21_V_per_m2": -1.25, "asymmetry": 0.98, "isotope": "61Ni", "quadrupole_coupling_size_MHz": 4.91, "highest_NQR_line_MHz": 2.83}, "Pd1": {"Vzz_1e21_V_per_m2": null}, "Pd2": {"Vzz_1e21_V_per_m2": null}, "As1": {"Vzz_1e21_V_per_m2": 9.52, "asymmetry": 0.2, "Vzz_axis": "towards a neighbouring Pd", "isotope": "75As", "quadrupole_coupling_size_MHz": 71.6, "highest_NQR_line_MHz": 36.0}, "As2": {"Vzz_1e21_V_per_m2": 5.28, "asymmetry": 0.91, "Vzz_axis": "at 28° to its shortest bond (to Ni)", "isotope": "75As", "quadrupole_coupling_size_MHz": 39.7, "highest_NQR_line_MHz": 22.4}, "As3": {"Vzz_1e21_V_per_m2": -4.64, "asymmetry": 0.71, "Vzz_axis": "along b", "isotope": "75As", "quadrupole_coupling_size_MHz": 34.9, "highest_NQR_line_MHz": 18.8}, "As4": {"Vzz_1e21_V_per_m2": -11.9, "asymmetry": 0.98, "isotope": "75As", "quadrupole_coupling_size_MHz": 89.3, "highest_NQR_line_MHz": 51.3}}}, "ground_state": {"method": "r²SCAN", "program": "our DFT code", "energy_above_hull_meV_per_atom": 12, "magnetic_order": "none"}, "notes_on_the_results": {"notes": ["In 10²¹ V/m², Vzz comes out as +2.15 (asymmetry 0.18) at Pd1 and −3.65 (asymmetry 0.52) at Pd2. That isn't given as a value, since it's what is left of large parts that cancel, on which our codes have disagreed.", "By Löwdin's projections, As1's p orbital along the axis of Vzz holds 1.24 electrons, and the two across it 1.33 each on average; As2's p orbital along the axis of Vzz holds 1.30 electrons, and the two across it 1.33 each on average; As4's p orbital along the axis of Vzz holds 1.35 electrons, and the two across it 1.25 each on average. These counts move charge from anions to cations, so they compare only between sites with like neighbours, and to about 0.03 electron. In our tests an imbalance of under 0.2 electron followed the gradient poorly.", "The gradient at Ni1 and Ni2 is less sure than the known error says. In our repeats of gradients over 0.3 × 10²¹ V/m² that passed our other checks, our DFT code's and VASP's sizes differed by over a quarter at 17 of 48 sites of Ni and 12 of 44 of Ir, against 4% of all others.", "At Zr, Ti1, Ti2, Ni1 and Ni2, a coarser mesh of k-points may change the gradient by up to a quarter, or by 0.04 × 10²¹ V/m² where it is small.", "Where the asymmetry is near 1, Vzz's sign and axis say little.", "The remaining notes are on the crystal's structure and ground state.", "The ground state's bands, in r²SCAN, touch or overlap only slightly, and that functional can close a real gap."]}, "run_times": {"this_property": ["Our DFT code, r²SCAN single point with electric field gradients, 2 runs (11 atoms): 25 s (480 k-points) and 46 s (1,008 k-points) on 16 vCPUs (AMD EPYC).", "Our DFT code, r²SCAN single point (11 atoms, 480 k-points): 34 s on 16 vCPUs (AMD EPYC).", "Together these used 28 vCPU-minutes."]}}